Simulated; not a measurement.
{"formula": "Rb2KNaCl4", "space_group": "Imma", "property": "effective masses", "method": {"name": "r²SCAN+rVV10 without spin–orbit coupling or phonons, as the bare bands' conductivity masses, averaged over each edge's carriers at 300 K", "program": "The DFT code and BoltzTraP2 26.3.1", "known_error": "We have no test on bands as narrow as its holes', whose masses depend strongly on the functional, and whose real carriers often hop as small polarons, while in our tests the electrons' masses of 12 semiconductors were 8% off HSE06's."}, "notes": ["A carrier's mass is the harmonic mean over directions.", "The distance to the next band is the least at one k-point, among the states within 0.1 eV of the edge.", "The remaining notes are on the crystal's structure and ground state.", "The gap of a halide in r²SCAN+rVV10 is typically 25 to 35% too narrow, by our tests."], "structure": {"cell": {"a": 8.783, "b": 8.863, "c": 12.458}, "sites": [["Rb", "4a", 0, 0, 0], ["Rb", "4c", 0.25, 0.25, 0.25], ["K", "4b", 0, 0, 0.5], ["Na", "4d", 0.25, 0.25, 0.75], ["Cl", "8h", 0, 0.026, 0.7457], ["Cl", "8i", 0.2408, 0.25, 0.5154]], "relaxed_in": "r²SCAN+rVV10", "starting_structure": "a calculated one from the Alexandria database"}, "values": {"electron_mass_mₑ": 0.44, "electron_density_of_states_mass_mₑ": 0.44, "effective_density_of_conduction_states_at_300_K_per_cm3": 7.2e+18, "conduction_bottom_at": "Γ", "distance_to_the_next_conduction_band_eV": 0.96, "hole_mass_mₑ": 4.0, "hole_masses_by_direction_mₑ": {"along c": 3.8, "along b": 4.0, "along a": 4.2}, "hole_density_of_states_mass_mₑ": 7.1, "effective_density_of_valence_states_at_300_K_per_cm3": 4.7e+20, "valence_top_at": "Γ", "distance_to_the_next_valence_band_eV": 0.0}, "ground_state": {"method": "r²SCAN+rVV10", "program": "dft", "energy_above_hull_meV_per_atom": 33, "magnetic_order": "none"}, "notes_on_the_results": {"notes": ["Two bands meet at the valence top, to within 5 meV."]}, "run_times": {"this_property": ["r²SCAN+rVV10 single point with band energies, 5 runs (16 atoms, 3×3×3 k-mesh): from 8 s (bands at 27 k-points) to 30 s (bands at 218 k-points) on 16 vCPUs (Intel Xeon), summing to 96 s.", "r²SCAN+rVV10 single point with band energies (16 atoms, 3×3×3 k-mesh, bands at 4 k-points): 15 s on 4 vCPUs (Intel Xeon).", "BoltzTraP2, band interpolation and Boltzmann transport (16 atoms, 18 bands, 391 irreducible k-points): 12 s on 4 vCPUs (Intel Xeon).", "Together these used 27 vCPU-minutes."]}}